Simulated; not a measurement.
{"conductor": "TiN (rock salt)", "boundary": "Σ19 (116)[1-10] symmetric tilt boundary", "disorientation_deg": 26.5, "series": ["The resistance of grain boundaries in TiN (rock salt): symmetric tilt about [1-10]", "The resistance of the Σ19 (116)[1-10] symmetric tilt boundary in cubic conductors"], "method": "Landauer transmission at zero bias between two semi-infinite perfect crystals, from plane-wave PAW DFT in our DFT code, in r²SCAN, PBEsol and LAK (the meta-GGA of Lebeda, Aschebrock and Kümmel), all on one structure. The junction's potential comes from a slab of 300 atoms, with about 15 Å or more of each crystal, k-points that span 57 Å or more, Fermi–Dirac occupations at 300 K and no search for lower electronic states. Each crystal's potential comes from a bulk run of its own. The plane waves fade out smoothly around 510 eV in r²SCAN, 480 eV in PBEsol and 570 eV in LAK. The conductance per area, G, is averaged over the electrons' energies at 300 K, with the atoms at rest, and is summed over 198 inequivalent k-points in r²SCAN, which the program refined. With G₁ and G₂ the perfect crystals' ballistic conductances, the specific resistance is 1/G − (1/G₁ + 1/G₂)/2, a formula that takes the arriving electrons' directions to be randomised. 1 fΩ m² is 10⁻¹⁵ Ω m². In r²SCAN, PBEsol and LAK we left out the program's second self-consistent run, at 300 K and on refined k-points.", "structure_found_by": "The clean boundary is flat, ordered and at 0 K. 1,176 trials on interatomic potentials, ranked by the learned potential PET-MAD, proposed its forms, at the crystal's own composition. r²SCAN relaxed the best in a periodic bicrystal, whose boundaries are about 16 Å apart, and this is the lowest that ended soundly, or the simplest that ties with it. It was then set between two perfect crystals at r²SCAN's lattice, which were held at the offset of that bicrystal's grains, and r²SCAN relaxed the 22 Å between them again, in a slab with about 7 Å or more of each.", "tests": "On 15 ordered grain boundaries in 11 conductors, 25 Å of each crystal in the slab changed the resistance by at most 0.5%. Relaxing a region about 10 Å thicker around each of those boundaries changed its resistance by at most 2%. As a second code, SIESTA with TBtrans repeated 200 of our smaller ordered boundaries in PBEsol, on the same structures and by the same formula. Of those, 95 had a guest, and 183 were drawn at random. It gave no result on 2 more. Our DFT code's whole resistance differed from SIESTA's by a median 1.3%, and by at most 20%.", "lab_check": "We found no usable measurement of the resistance of a boundary or fault in such a compound. On elemental metals' clean boundaries this method missed its lab check, as in earlier studies, since real polycrystals resisted up to several times as much.", "doubts": ["Some of these results are doubtful; see the notes after them."], "results": {"r²SCAN": {"specific_resistance_fOhm_m2": 2.13, "conductance_per_fOhm_m2": 0.3352, "perfect_crystal's_ballistic_conductance_per_fOhm_m2": 1.17, "percent_of_channels_reflected": 71.3, "program's_estimate_of_the_k_sum's_error_in_the_conductance_percent": 0.7}, "PBEsol": {"specific_resistance_fOhm_m2": 2.08, "conductance_per_fOhm_m2": 0.3402, "perfect_crystal's_ballistic_conductance_per_fOhm_m2": 1.17, "percent_of_channels_reflected": 70.8, "program's_estimate_of_the_k_sum's_error_in_the_conductance_percent": 0.8}, "LAK": {"specific_resistance_fOhm_m2": 2.15, "conductance_per_fOhm_m2": 0.3333, "perfect_crystal's_ballistic_conductance_per_fOhm_m2": 1.17, "percent_of_channels_reflected": 71.6, "program's_estimate_of_the_k_sum's_error_in_the_conductance_percent": 0.7}}, "range_across_methods_as_percent_of_their_mean": 3.1, "resistivity_that_one_such_boundary_across_a_line_every_10_nm_would_add_uOhm_cm": {"r²SCAN": 21.3, "PBEsol": 20.8, "LAK": 21.5}, "copper_calculated_likewise": {"boundary": "Σ5 (210)[001] symmetric tilt boundary", "specific_resistance_fOhm_m2": {"r²SCAN": 0.142, "PBEsol": 0.14, "LAK": 0.146}, "this_boundary's_over_that": {"r²SCAN": 15, "PBEsol": 15, "LAK": 15}}, "the_boundary": {"about": "In r²SCAN, for the clean boundary in the periodic bicrystal. A bond joins unlike atoms within 2.64 Å. An atom is disturbed if its neighbours lie, as a root mean square, over a tenth of the shortest bond from their places in either grain.", "lattice_constants_A": [4.232, 4.232, 4.232], "energy_J_m2": 2.495, "excess_volume_A3_per_A2": 1.2, "repeat's_area_A2": 55.2, "the_boundary's_plane_is": "a glide plane", "disturbed_atoms_per_nm2": 50.7, "net_bonds_missing_per_nm2": 21.7, "shortest_distances_A": {"bicrystal": {"N–N": 2.82, "N–Ti": 1.86, "Ti–Ti": 2.85}, "bulk": {"N–N": 2.99, "N–Ti": 2.12, "Ti–Ti": 2.99}}}, "its_electrons": {"method": "r²SCAN", "percent_reflected_at_0.15_eV_below_the_Fermi_level_at_it_and_0.15_eV_above": [73, 71, 70], "least_and_most_Bader_charge_e": {"between_the_crystals": {"N": [-1.9, -1.58], "Ti": [1.57, 1.94]}, "in_the_lower_crystal": {"N": -1.83, "Ti": 1.83}}}, "structure": {"repeat_in_the_plane_A": [[2.9926, 0.0, 0.0], [0.0, 18.4476, 0.0]], "lower_crystal": {"fills_the_heights_below_A": 5.065, "vectors_A": [[-2.9926, 0.0, 0.0], [0.0, -18.4476, 0.0], [1.4963, -7.7674, 0.3433]], "atoms_A": [["Ti", 2.244, 17.719, 7.983], ["N", 2.244, 20.147, 10.729]]}, "atoms_between_A": [["N", 2.244, 15.296, 5.215], ["Ti", 2.244, 6.062, 5.241], ["N", 0.748, 7.527, 5.565], ["Ti", 0.748, 16.746, 5.594], ["N", 2.244, 18.209, 5.915], ["Ti", 2.244, 8.985, 5.93], ["N", 0.748, 10.439, 6.257], ["Ti", 0.748, 1.216, 6.277], ["N", 2.244, 2.67, 6.609], ["Ti", 2.244, 11.891, 6.609], ["N", 0.748, 13.352, 6.948], ["Ti", 0.748, 4.122, 6.957], ["N", 2.244, 5.583, 7.285], ["Ti", 2.244, 14.814, 7.273], ["N", 0.748, 16.265, 7.646], ["Ti", 0.748, 7.041, 7.625], ["N", 2.244, 8.496, 7.989], ["Ti", 2.244, 17.726, 7.978], ["Ti", 0.748, 9.962, 8.304], ["N", 0.748, 0.729, 8.346], ["Ti", 2.244, 2.189, 8.662], ["N", 2.244, 11.408, 8.682], ["Ti", 0.748, 12.87, 8.99], ["N", 0.748, 3.638, 9.023], ["Ti", 2.244, 5.1, 9.332], ["N", 2.244, 14.323, 9.347], ["N", 0.748, 6.556, 9.672], ["Ti", 0.748, 15.781, 9.69], ["N", 2.244, 17.24, 10.032], ["Ti", 2.244, 8.011, 10.048], ["N", 0.748, 9.471, 10.371], ["Ti", 0.748, 0.241, 10.419], ["Ti", 2.244, 10.909, 10.748], ["N", 2.244, 1.706, 10.741], ["N", 0.748, 12.382, 11.053], ["Ti", 0.748, 3.162, 11.095], ["N", 2.244, 4.618, 11.406], ["Ti", 2.244, 13.838, 11.439], ["Ti", 0.748, 6.056, 11.708], ["N", 0.748, 15.291, 11.768], ["Ti", 2.244, 16.752, 12.069], ["N", 2.244, 7.521, 12.101], ["Ti", 0.748, 8.985, 12.432], ["N", 0.748, 18.205, 12.471], ["N", 2.244, 10.416, 12.816], ["Ti", 2.244, 1.231, 12.811], ["Ti", 0.748, 11.908, 13.098], ["N", 0.748, 2.675, 13.148], ["N", 2.244, 13.375, 13.436], ["Ti", 2.244, 4.174, 13.552], ["N", 0.748, 5.629, 13.778], ["Ti", 0.748, 14.892, 13.773], ["Ti", 2.244, 7.064, 14.033], ["N", 2.244, 16.256, 14.21], ["Ti", 0.748, 17.716, 14.405], ["N", 0.748, 8.439, 14.567], ["Ti", 2.244, 9.881, 14.792], ["N", 2.244, 0.644, 14.958], ["Ti", 0.748, 2.114, 15.164], ["N", 0.748, 11.345, 15.214], ["N", 2.244, 3.551, 15.37], ["Ti", 2.244, 12.709, 15.387], ["Ti", 2.244, 3.486, 17.23], ["N", 2.244, 12.775, 17.247], ["N", 0.748, 2.121, 17.402], ["Ti", 0.748, 11.338, 17.453], ["N", 2.244, 9.868, 17.659], ["Ti", 2.244, 0.657, 17.824], ["N", 0.748, 17.662, 18.049], ["Ti", 0.748, 8.492, 18.211], ["N", 2.244, 7.032, 18.407], ["Ti", 2.244, 16.288, 18.583], ["Ti", 0.748, 5.668, 18.843], ["N", 0.748, 14.853, 18.838], ["Ti", 2.244, 13.398, 19.065], ["N", 2.244, 4.151, 19.181], ["N", 0.748, 11.898, 19.468], ["Ti", 0.748, 2.684, 19.519], ["N", 2.244, 1.192, 19.8], ["Ti", 2.244, 10.455, 19.805], ["N", 0.748, 8.982, 20.145], ["Ti", 0.748, 18.208, 20.184], ["N", 2.244, 16.745, 20.516], ["Ti", 2.244, 7.528, 20.548], ["N", 0.748, 6.067, 20.849], ["Ti", 0.748, 15.28, 20.908], ["Ti", 2.244, 4.614, 21.178], ["N", 2.244, 13.841, 21.21], ["Ti", 0.748, 12.386, 21.522], ["N", 0.748, 3.158, 21.563], ["N", 2.244, 10.93, 21.875], ["Ti", 2.244, 1.685, 21.868], ["Ti", 0.748, 9.465, 22.197], ["N", 0.748, 0.247, 22.246], ["Ti", 2.244, 17.235, 22.568], ["N", 2.244, 8.016, 22.584], ["Ti", 0.748, 6.558, 22.927], ["N", 0.748, 15.78, 22.945], ["N", 2.244, 5.099, 23.27], ["Ti", 2.244, 14.324, 23.284], ["N", 0.748, 12.861, 23.594], ["Ti", 0.748, 3.646, 23.626], ["N", 2.244, 2.184, 23.935], ["Ti", 2.244, 11.413, 23.954], ["N", 0.748, 9.953, 24.27], ["Ti", 0.748, 0.738, 24.312], ["N", 2.244, 17.72, 24.628], ["Ti", 2.244, 8.503, 24.639], ["N", 0.748, 7.041, 24.97], ["Ti", 0.748, 16.265, 24.991], ["N", 2.244, 14.807, 25.332], ["Ti", 2.244, 5.59, 25.344], ["N", 0.748, 4.128, 25.668], ["Ti", 0.748, 13.346, 25.66], ["N", 2.244, 11.894, 26.007], ["Ti", 2.244, 2.667, 26.008], ["N", 0.748, 1.215, 26.36], ["Ti", 0.748, 10.44, 26.34], ["N", 2.244, 8.985, 26.701], ["Ti", 2.244, 18.209, 26.686], ["N", 0.748, 16.751, 27.051], ["Ti", 0.748, 7.523, 27.023], ["N", 2.244, 6.072, 27.401], ["Ti", 2.244, 15.286, 27.376]], "upper_crystal": {"fills_the_heights_above_A": 27.552, "vectors_A": [[2.9926, 0.0, 0.0], [0.0, 18.4476, 0.0], [-1.4963, 7.7674, 0.3433]], "atoms_A": [["Ti", 0.748, 0.728, 24.291], ["N", 0.748, -1.699, 27.037]]}}, "notes_on_the_results": {"doubts": ["In the transmission's longer slab r²SCAN leaves a force of 0.23 eV/Å on a relaxed atom."]}, "run_times": ["r²SCAN relaxation between two leads, in our DFT code (204 atoms): 636 s on 32 vCPUs (AMD EPYC 9755).", "r²SCAN transmission in our DFT code (300 atoms): 122 s on one H100.", "PBEsol transmission in our DFT code (300 atoms): 120 s on one H100.", "LAK transmission in our DFT code (300 atoms): 168 s on one H100."]}